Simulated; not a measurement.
{"formula": "Ti2Te3Se", "space_group": "Pm", "property": "one free layer's structure and bands, and the energy to peel it off the crystal", "method": {"name": "r²SCAN+rVV10", "program": "dft", "known_error": "In our tests its exfoliation energies lay within the wide scatter of measurements for three crystals and 35% under the one measurement for a fourth, and of gapless layers only graphene has been compared, whose work function it put 0.3 eV too low."}, "notes": ["The layer is polar, so its work functions are for its lower face and then its upper one, by the heights in its structure.", "The layer's values leave out spin–orbit coupling.", "The shortest contact between the crystal's layers is Te–Te.", "The layer was relaxed with about 14 Å of vacuum between its images, keeping its symmetry, and wasn't tested for distortions or unstable vibrations. Its cell is converged to about 0.3% by its stress, with any steps made between relaxations in fixed cells.", "The space group and the ground state are the bulk crystal's, as are the sizes of the errors in the later notes, though their warnings about the method hold for the layer too."], "values": {"exfoliation_energy_meV_per_Å2": 21.2, "exfoliation_energy_meV_per_atom": 84, "layer_band_gap_eV": 0.0, "layer_states_at_fermi_level_per_eV_per_atom": 0.38, "layer_work_function_eV": [5.01, 4.98], "layer_step_in_vacuum_level_eV": 0.03, "layer_magnetic_order": "none", "layer_thickness_between_outermost_nuclei_Å": 3.5, "layer_strain_when_freed_percent": -0.3, "layer_spacing_in_the_crystal_Å": 6.58, "shortest_contact_between_layers_Å": 3.81}, "structure": {"free_layer": {"layer_group_in_its_standard_setting": "pm11", "cell": {"a": 3.699, "b": 6.428, "gamma": 90.0}, "columns": ["element", "x", "y", "height_Å"], "atoms": [["Ti", 0.0, 0.0805, -0.056], ["Ti", 0.5, 0.5947, -0.04], ["Te", 0.0, 0.4196, -1.75], ["Te", 0.5, 0.2563, 1.704], ["Te", 0.0, 0.7529, 1.75], ["Se", 0.5, 0.9221, -1.453]], "relaxed_in": "r²SCAN+rVV10"}, "bulk_crystal": {"cell": {"a": 6.444, "b": 3.71, "c": 6.584, "beta": 90.28}, "sites": [["Ti", "1a", 0, 0, 0], ["Ti", "1b", 0.4832, 0.5, 0.9938], ["Te", "1a", 0.3224, 0, 0.7235], ["Te", "1a", 0.6597, 0, 0.2505], ["Te", "1b", 0.8233, 0.5, 0.7342], ["Se", "1b", 0.1592, 0.5, 0.2133]], "relaxed_in": "r²SCAN+rVV10", "starting_structure": "a calculated one from the Open Quantum Materials Database"}}, "ground_state": {"method": "r²SCAN+rVV10", "program": "dft", "energy_above_hull_meV_per_atom": 6, "magnetic_order": "none"}, "run_times": {"this_property": ["r²SCAN+rVV10 single point, 11 runs (6 atoms): from 18 s (135 k-points, spin-polarised, cell with vacuum) to 79 s (1,350 k-points) on 16 vCPUs (AMD EPYC), summing to 5.9 min.", "r²SCAN+rVV10 single point, 2 runs (6 atoms, 135 k-points, cell with vacuum): 26 s each on 4 vCPUs (AMD EPYC).", "r²SCAN+rVV10 relaxation in a fixed cell, 4 runs (6 atoms, 135 k-points, cell with vacuum): from 12 s (6 steps) to 16 s (4 steps) on 16 vCPUs (AMD EPYC), summing to 55 s.", "r²SCAN+rVV10 single point with band energies (6 atoms, 135 k-points, bands at 176 k-points, cell with vacuum): 15 s on 16 vCPUs (AMD EPYC).", "Together these used 1.9 vCPU-hours."]}}